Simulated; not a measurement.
{"formula": "Mn3O4", "space_group": "I4_1/amd", "property": "magnetic order and moments", "units": {"net spin moment": "μB per formula unit", "spin moment of Mn": "μB"}, "notes": ["An atom's calculated moment is the spin within a sphere whose radius is about 0.4 of its shortest bond. That isn't what is measured: in an ionic crystal it leaves out part of the ion's spin, a tenth in one test. So no difference from a measured moment is worked out.", "The measured volume is a single paper's, mostly at room temperature, and other papers' can differ from it by 1 or 2%.", "A ground state's magnetic order is among collinear orders.", "A ground state's net spin moment is of the spins alone.", "A ground state's spin moment of Mn is of the spin within an atomic sphere.", "A hybrid's magnetic order is among a few collinear orders from r²SCAN's search.", "The starting structure is a measured one from the Crystallography Open Database, with 14 atoms in the primitive cell.", "The ground states with a U are in r²SCAN+U (U = 1.7 eV on Mn) and PBE+U (U = 3.9 eV on Mn).", "Each ground state has the lowest of a few collinear magnetic orders, which needn't be the real crystal's.", "A method without structure_from relaxed the crystal itself. Its time sums all of its runs on this crystal, with any search of magnetic orders. A method with structure_from starts from that ground state, whose runs its time leaves out, and so does one with relaxed_again_from, which then relaxes the crystal by its own method. Runs on elements and free atoms, which many crystals share, are mostly left out too. Machines differ, so like runs' times can differ severalfold. K-points are counted before symmetry."], "caution": "Some of these results are doubtful; see the notes after them.", "calculated": {"GGAs": [{"method": "AM05", "program": "VASP 6.6.1", "qualified_as": {"net spin moment": "in its own antiferromagnetic order"}, "values": {"magnetic order": "antiferromagnetic", "net spin moment": 0.0, "spin moment of Mn": 3.65}}, {"method": "BLYP", "program": "our DFT code", "qualified_as": {"net spin moment": "in its own antiferromagnetic order"}, "values": {"magnetic order": "antiferromagnetic", "net spin moment": 0.0, "spin moment of Mn": 3.77}, "vCPU_hours": 13, "longest_run": "Our DFT code, BLYP relaxation (28 atoms, 64 k-points, spin-polarised, 9 steps): 9.2 min on 16 vCPUs (Intel Xeon)"}, {"method": "PBE", "program": "VASP 6.6.1", "qualified_as": {"net spin moment": "in its own antiferromagnetic order"}, "values": {"magnetic order": "antiferromagnetic", "net spin moment": 0.0, "spin moment of Mn": 3.75}}, {"method": "PBE", "program": "our DFT code", "qualified_as": {"net spin moment": "in its own antiferromagnetic order"}, "values": {"magnetic order": "antiferromagnetic", "net spin moment": 0.0, "spin moment of Mn": 3.74}, "vCPU_hours": 3.3, "longest_run": "Our DFT code, PBE relaxation (14 atoms, 5×5×5 k-mesh, spin-polarised, 9 steps): 2.7 min on 16 vCPUs (Intel Xeon)"}, {"method": "PBEsol", "program": "our DFT code", "qualified_as": {"net spin moment": "in its own antiferromagnetic order"}, "caution": "Some of these results are doubtful; see the notes after them.", "values": {"magnetic order": "antiferromagnetic", "net spin moment": 0.0, "spin moment of Mn": 3.63}, "vCPU_hours": 6.1, "longest_run": "Our DFT code, PBEsol relaxation (28 atoms, 75 k-points, spin-polarised, 8 steps): 4.7 min on 16 vCPUs (Intel Xeon)", "notes_on_the_results": {"notes": ["By our own fit to the orders' energies, the couplings compete. So a non-collinear order, which this search leaves out, may be lower on the undistorted crystal, although this order's distortion can make up for that."]}}, {"method": "PBEsol", "program": "VASP 6.6.1", "qualified_as": {"net spin moment": "in its own antiferromagnetic order"}, "caution": "Some of these results are doubtful; see the notes after them.", "values": {"magnetic order": "antiferromagnetic", "net spin moment": 0.0, "spin moment of Mn": 3.63}, "notes_on_the_results": {"notes": ["By our own fit to the orders' energies, the couplings compete. So a non-collinear order, which this search leaves out, may be lower on the undistorted crystal, although this order's distortion can make up for that."]}}, {"method": "revPBE", "program": "our DFT code", "qualified_as": {"net spin moment": "in its own antiferromagnetic order"}, "values": {"magnetic order": "antiferromagnetic", "net spin moment": 0.0, "spin moment of Mn": 3.82}, "vCPU_hours": 4.8, "longest_run": "Our DFT code, revPBE relaxation (28 atoms, 64 k-points, spin-polarised, 8 steps): 3.5 min on 16 vCPUs (Intel Xeon)"}, {"method": "RPBE", "program": "our DFT code", "qualified_as": {"net spin moment": "in its own antiferromagnetic order"}, "values": {"magnetic order": "antiferromagnetic", "net spin moment": 0.0, "spin moment of Mn": 3.84}, "vCPU_hours": 5.5, "longest_run": "Our DFT code, RPBE relaxation (28 atoms, 75 k-points, spin-polarised, 8 steps): 5.8 min on 16 vCPUs (Intel Xeon)"}], "GGAs with dispersion forces": [{"method": "BEEF-vdW", "program": "VASP 6.6.1", "qualified_as": {"net spin moment": "in its own antiferromagnetic order"}, "values": {"magnetic order": "antiferromagnetic", "net spin moment": 0.0, "spin moment of Mn": 3.87}}, {"method": "optB86b-vdW", "program": "VASP 6.6.1", "qualified_as": {"net spin moment": "in its own antiferromagnetic order"}, "values": {"magnetic order": "antiferromagnetic", "net spin moment": 0.0, "spin moment of Mn": 3.7}}, {"method": "optB88-vdW", "program": "VASP 6.6.1", "qualified_as": {"net spin moment": "in its own antiferromagnetic order"}, "caution": "Some of these results are doubtful; see the notes after them.", "values": {"magnetic order": "antiferromagnetic", "net spin moment": 0.0, "spin moment of Mn": 3.72}, "notes_on_the_results": {"notes": ["By our own fit to the orders' energies, the couplings compete. So a non-collinear order, which this search leaves out, may be lower on the undistorted crystal, although this order's distortion can make up for that."]}}, {"method": "PBE+D3", "program": "our DFT code", "qualified_as": {"net spin moment": "in its own antiferromagnetic order"}, "caution": "Some of these results are doubtful; see the notes after them.", "values": {"magnetic order": "antiferromagnetic", "net spin moment": 0.0, "spin moment of Mn": 3.7}, "vCPU_hours": 4.0, "longest_run": "Our DFT code, PBE+D3 relaxation (28 atoms, 64 k-points, spin-polarised, 8 steps): 3.5 min on 16 vCPUs (Intel Xeon)"}, {"method": "rev-vdW-DF2", "program": "VASP 6.6.1", "qualified_as": {"net spin moment": "in its own antiferromagnetic order"}, "values": {"magnetic order": "antiferromagnetic", "net spin moment": 0.0, "spin moment of Mn": 3.69}}, {"method": "revPBE+D3", "program": "our DFT code", "qualified_as": {"net spin moment": "in its own antiferromagnetic order"}, "caution": "Some of these results are doubtful; see the notes after them.", "values": {"magnetic order": "antiferromagnetic", "net spin moment": 0.0, "spin moment of Mn": 3.74}, "vCPU_hours": 6.7, "longest_run": "Our DFT code, revPBE+D3 single point (28 atoms, 128 k-points, spin-polarised): 4.9 min on 16 vCPUs (Intel Xeon)"}, {"method": "rVV10", "program": "VASP 6.6.1", "qualified_as": {"net spin moment": "in its own antiferromagnetic order"}, "values": {"magnetic order": "antiferromagnetic", "net spin moment": 0.0, "spin moment of Mn": 3.7}}, {"method": "vdW-DF-cx", "program": "VASP 6.6.1", "qualified_as": {"net spin moment": "in its own antiferromagnetic order"}, "values": {"magnetic order": "antiferromagnetic", "net spin moment": 0.0, "spin moment of Mn": 3.69}}, {"method": "vdW-DF2", "program": "VASP 6.6.1", "qualified_as": {"net spin moment": "in its own antiferromagnetic order"}, "values": {"magnetic order": "antiferromagnetic", "net spin moment": 0.0, "spin moment of Mn": 3.79}}, {"method": "vdW-DF3-opt2", "program": "VASP 6.6.1", "qualified_as": {"net spin moment": "in its own antiferromagnetic order"}, "values": {"magnetic order": "antiferromagnetic", "net spin moment": 0.0, "spin moment of Mn": 3.67}}], "meta-GGAs": [{"method": "LAK", "program": "VASP 6.6.1", "qualified_as": {"net spin moment": "in its own antiferromagnetic order"}, "values": {"magnetic order": "antiferromagnetic", "net spin moment": 0.0, "spin moment of Mn": 4.0}}, {"method": "MS2", "program": "VASP 6.6.1", "qualified_as": {"magnetic order": "undecided", "net spin moment": "in its own antiferromagnetic order"}, "values": {"magnetic order": "antiferromagnetic", "net spin moment": 0.0, "spin moment of Mn": 3.88}}, {"method": "revTPSS", "program": "VASP 6.6.1", "qualified_as": {"net spin moment": "in its own antiferromagnetic order"}, "values": {"magnetic order": "antiferromagnetic", "net spin moment": 0.0, "spin moment of Mn": 3.78}}, {"method": "r²SCAN", "program": "our DFT code", "qualified_as": {"net spin moment": "in its own antiferromagnetic order"}, "values": {"magnetic order": "antiferromagnetic", "net spin moment": 0.0, "spin moment of Mn": 3.91}, "vCPU_hours": 5.8, "longest_run": "Our DFT code, r²SCAN relaxation (28 atoms, 36 k-points, spin-polarised, 9 steps): 7.6 min on 16 vCPUs (Intel Xeon)"}, {"method": "r²SCAN", "program": "VASP 6.6.1", "qualified_as": {"net spin moment": "in its own antiferromagnetic order"}, "values": {"magnetic order": "antiferromagnetic", "net spin moment": 0.0, "spin moment of Mn": 3.92}}, {"method": "r²SCAN", "program": "ABINIT 10.8.3", "qualified_as": {"net spin moment": "in its own antiferromagnetic order"}, "values": {"magnetic order": "antiferromagnetic", "net spin moment": 0.0, "spin moment of Mn": 3.91}}, {"method": "r²SCAN+D3", "program": "our DFT code", "qualified_as": {"net spin moment": "in its own antiferromagnetic order"}, "caution": "Some of these results are doubtful; see the notes after them.", "values": {"magnetic order": "antiferromagnetic", "net spin moment": 0.0, "spin moment of Mn": 3.9}, "vCPU_hours": 5.3, "longest_run": "Our DFT code, r²SCAN+D3 relaxation (28 atoms, 36 k-points, spin-polarised, 7 steps): 3.0 min on 16 vCPUs (Intel Xeon)"}, {"method": "r²SCAN+D4", "program": "our DFT code", "qualified_as": {"net spin moment": "in its own antiferromagnetic order"}, "values": {"magnetic order": "antiferromagnetic", "net spin moment": 0.0, "spin moment of Mn": 3.91}, "vCPU_hours": 8.8, "longest_run": "Our DFT code, r²SCAN+D4 relaxation (28 atoms, 36 k-points, spin-polarised, 17 steps): 13 min on 16 vCPUs (Intel Xeon)"}, {"method": "r²SCAN+rVV10", "program": "our DFT code", "qualified_as": {"net spin moment": "in its own antiferromagnetic order"}, "values": {"magnetic order": "antiferromagnetic", "net spin moment": 0.0, "spin moment of Mn": 3.89}, "vCPU_hours": 5.0, "longest_run": "Our DFT code, r²SCAN+rVV10 relaxation (28 atoms, 75 k-points, spin-polarised, 7 steps): 4.2 min on 16 vCPUs (Intel Xeon)"}, {"method": "SCAN", "program": "VASP 6.6.1", "qualified_as": {"net spin moment": "in its own antiferromagnetic order"}, "values": {"magnetic order": "antiferromagnetic", "net spin moment": 0.0, "spin moment of Mn": 3.91}}], "functionals with a Hubbard U": [{"method": "PBE+U", "program": "our DFT code", "qualified_as": {"net spin moment": "in its own antiferromagnetic order"}, "values": {"magnetic order": "antiferromagnetic", "net spin moment": 0.0, "spin moment of Mn": 4.07}, "vCPU_hours": 2.2, "longest_run": "Our DFT code, PBE+U single point with band energies (14 atoms, 245 k-points, bands at 100 k-points, spin-polarised): 79 s on 16 vCPUs (Intel Xeon)"}, {"method": "r²SCAN+U", "program": "our DFT code", "qualified_as": {"net spin moment": "in its own antiferromagnetic order"}, "values": {"magnetic order": "antiferromagnetic", "net spin moment": 0.0, "spin moment of Mn": 4.03}, "vCPU_hours": 3.8, "longest_run": "Our DFT code, r²SCAN+U single point with band energies (14 atoms, 245 k-points, bands at 100 k-points, spin-polarised): 3.3 min on 16 vCPUs (Intel Xeon)"}, {"method": "PBEsol with its own U and V", "program": "our DFT code", "structure_from": "r²SCAN+U", "calculation": "linear response for U and V", "magnetic_order_of_its_ground_state": "antiferromagnetic", "values": {"spin moment of Mn": 4.07}, "vCPU_hours": 1.5, "longest_run": "Our DFT code, PBEsol+U+V self-consistent Hubbard parameters by DFPT with ground states and bands (14 atoms, 2×2×2 k-mesh, 4-point q-mesh, spin-polarised): 5.5 min on 16 vCPUs (Intel Xeon)"}, {"method": "r²SCAN with its own U and V", "program": "our DFT code", "structure_from": "r²SCAN+U", "calculation": "linear response for U and V in r²SCAN", "magnetic_order_of_its_ground_state": "antiferromagnetic", "values": {"spin moment of Mn": 4.12}, "vCPU_hours": 17, "longest_run": "Our DFT code, r²SCAN+U+V self-consistent Hubbard parameters by finite-difference linear response in the cell and a supercell, with ground states and bands (112 atoms, 1 k-point, spin-polarised): 17 min on 60 vCPUs (AMD EPYC)"}], "hybrid functionals": [{"method": "B3LYP", "program": "our DFT code", "qualified_as": {"net spin moment": "in its own antiferromagnetic order"}, "values": {"magnetic order": "antiferromagnetic", "net spin moment": 0.0, "spin moment of Mn": 4.04}, "vCPU_hours": 14, "longest_run": "Our DFT code, B3LYP relaxation (14 atoms, 32 k-points, spin-polarised, 6 steps): 19 min on 16 vCPUs (Intel Xeon)"}, {"method": "HSE06", "program": "our DFT code", "qualified_as": {"net spin moment": "in its own antiferromagnetic order"}, "values": {"magnetic order": "antiferromagnetic", "net spin moment": 0.0, "spin moment of Mn": 4.05}, "vCPU_hours": 14, "longest_run": "Our DFT code, HSE06 relaxation (14 atoms, 32 k-points, spin-polarised, 6 steps): 12 min on 16 vCPUs (Intel Xeon)"}, {"method": "HSE06+D3", "program": "our DFT code", "qualified_as": {"net spin moment": "in its own antiferromagnetic order"}, "caution": "Some of these results are doubtful; see the notes after them.", "values": {"magnetic order": "antiferromagnetic", "net spin moment": 0.0, "spin moment of Mn": 4.03}, "vCPU_hours": 12, "longest_run": "Our DFT code, HSE06+D3 relaxation (14 atoms, 32 k-points, spin-polarised, 5 steps): 7.2 min on 16 vCPUs (Intel Xeon)"}, {"method": "HSEsol", "program": "our DFT code", "qualified_as": {"net spin moment": "in its own antiferromagnetic order"}, "values": {"magnetic order": "antiferromagnetic", "net spin moment": 0.0, "spin moment of Mn": 4.0}, "vCPU_hours": 11, "longest_run": "Our DFT code, r²SCAN relaxation (28 atoms, 36 k-points, spin-polarised, 9 steps): 7.6 min on 16 vCPUs (Intel Xeon)"}, {"method": "PBE0", "program": "our DFT code", "qualified_as": {"net spin moment": "in its own antiferromagnetic order"}, "values": {"magnetic order": "antiferromagnetic", "net spin moment": 0.0, "spin moment of Mn": 4.05}, "vCPU_hours": 20, "longest_run": "Our DFT code, PBE0 relaxation (14 atoms, 32 k-points, spin-polarised, 6 steps): 27 min on 16 vCPUs (Intel Xeon)"}, {"method": "r²SCAN0", "program": "our DFT code", "qualified_as": {"net spin moment": "in its own antiferromagnetic order"}, "values": {"magnetic order": "antiferromagnetic", "net spin moment": 0.0, "spin moment of Mn": 4.09}, "vCPU_hours": 9.8, "longest_run": "Our DFT code, r²SCAN relaxation (28 atoms, 36 k-points, spin-polarised, 9 steps): 7.6 min on 16 vCPUs (Intel Xeon)"}, {"method": "r²SCANh", "program": "our DFT code", "qualified_as": {"net spin moment": "in its own antiferromagnetic order"}, "values": {"magnetic order": "antiferromagnetic", "net spin moment": 0.0, "spin moment of Mn": 4.01}, "vCPU_hours": 11, "longest_run": "Our DFT code, r²SCAN relaxation (28 atoms, 36 k-points, spin-polarised, 9 steps): 7.6 min on 16 vCPUs (Intel Xeon)"}]}, "without_a_value": [{"methods": ["r²SCAN-L in VASP"], "why": "Our set-up doesn't run it."}, {"methods": ["OFR2 in VASP"], "why": "Our set-up doesn't run it."}], "notes_on_the_results": {"notes_on_several_methods": [{"methods": ["PBE+D3", "revPBE+D3", "r²SCAN+D3", "HSE06+D3"], "note": "D3's coefficients change steeply with this crystal's size, which may have given it a false cell, energy, modulus or magnetic order."}]}}